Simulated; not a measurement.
{"formula": "ZrCuAl", "space_group": "Imma", "property": "orbital make-up of the electronic states", "method": {"name": "r²SCAN, with Löwdin's projections of the states", "program": "our DFT code", "known_error": "In our tests on 61 crystals, our DFT code and VASP agreed within 0.05 eV on a centre and 1 point on a share nine times in ten, but another choice of orbitals often changes a share by 10 to 60% of itself, and typically moves a centre by 0.1 eV, or by 0.3 for an early metal's d and 0.7 for a metal's p."}, "notes": ["Our DFT code projects the states on free atoms' orbitals, made orthogonal by Löwdin's method, and our own script averages over energy, so counts and shares are approximate.", "A shell's centre is the mean energy of the middle 80% of its filled states, over all its element's atoms, and its marks are the means around their 10% and 90% points. Its count includes its share of the bonds, so a formally empty shell has one too.", "Energies are from the Fermi level, and states are counted down to −12 eV, or −17 for Zr 4d and Al 3p. A shell may have gaps between its marks, so its centre is a mean and needn't be a level. Weight in a distant band can pull a mark far out, and the centre too.", "Densities of states are of both spins, and are converged to about 5%, except beside narrow peaks and in dips. Those at the Fermi level are averaged over about 0.1 eV, so beside a steep edge they take in its tail.", "The rest of the states lies in shells that aren't named, such as most elements' outer s, or in no orbital, as between the atoms. Most metals' empty p shells aren't projected on, so their neighbours' counts and shares take in part of that weight.", "The remaining notes are on the crystal's structure and ground state.", "r²SCAN can give a metal moments that are too large, or that the real one lacks, and can choose the wrong order."], "structure": {"cell": {"a": 5.16, "b": 5.242, "c": 7.204}, "sites": [["Zr", "4e", 0, 0.25, 0.6248], ["Cu", "4c", 0.25, 0.25, 0.25], ["Al", "4a", 0, 0, 0]], "relaxed_in": "r²SCAN", "starting_structure": "a calculated one from the Materials Project"}, "values": {"filled_shells": {"Zr 4d": {"electrons_per_atom": 3.2, "centre_eV": -1.75, "lower_mark_eV": -4.8, "upper_mark_eV": -0.4}, "Cu 3d": {"electrons_per_atom": 9.7, "centre_eV": -3.4, "lower_mark_eV": -4.2, "upper_mark_eV": -2.3}, "Al 3p": {"electrons_per_atom": 2.5, "centre_eV": -3.12, "lower_mark_eV": -6.5, "upper_mark_eV": -0.8}}, "states_at_the_fermi_level_per_eV_per_atom": 0.51, "mean_states_per_eV_per_atom_in_ranges_from_the_fermi_level": {"−1.5 to 0 eV": 0.7, "−0.3 to 0 eV": 0.46, "0 to 0.3 eV": 0.57, "0 to 1.5 eV": 0.5}, "shares_at_the_fermi_level_percent": {"Zr 4d": 57, "Al 3p": 19, "Cu 3d": 9, "the rest": 15}, "states_at_the_fermi_level_per_eV_per_atom_of_its_element": {"Zr 4d": 0.88, "Cu 3d": 0.14, "Al 3p": 0.29}}, "ground_state": {"method": "r²SCAN", "program": "our DFT code", "energy_above_hull_meV_per_atom": 17, "magnetic_order": "ferromagnetic"}, "notes_on_the_results": {"notes": ["Within 1.5 eV of the Fermi level the density of states, per eV and atom and averaged over about 0.1 eV, is highest (1.02) at −0.65 eV. Within 1.5 eV of the Fermi level it is lowest (0.27) at the upper end of that range.", "The remaining notes are on the crystal's structure and ground state.", "The crystal lies 17 meV per atom above another structure of this formula, one from Alexandria in space group P-62m."]}, "run_times": {"this_property": ["Our DFT code, r²SCAN single point with density of states (6 atoms, 10×10×10 k-mesh, 18×18×18 k-mesh for the density of states, spin-polarised): 70 s on 16 vCPUs (Intel Xeon)."]}}